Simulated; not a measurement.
{"formula": "Nb5ZnSb2", "space_group": "I4/mcm", "property": "relaxed structure and formation energy", "method": {"name": "r²SCAN", "program": "dft", "known_error": "On compounds other than oxides and halides in our tests, it missed measured formation enthalpies by 0.06 eV per atom and volumes by 1.6% on average. Its competing phases and elements may have used any of our builds. Put on one zero, their energies agreed within 0.13 meV per atom in nine of ten, but about one magnetic run in fifty ended in another state."}, "notes": ["A learned potential took the relaxation's first steps, and DFT finished it. No distortion of lower symmetry was looked for, except any that an order of spins or orbitals brings, so the crystal may be unstable against one.", "The values with spin–orbit coupling rest on a further run, with no atom moved. All the others leave it out.", "The hull is built from a list of measured and predicted phases of these elements, in the same method. Most of those were relaxed by a learned potential and then loosely by DFT, which in a few left the potential's cell as it was.", "In our tests the cohesive energies of 22 transition metals missed by 0.4 eV per atom on average, and a compound carries its elements' errors in proportion.", "The states at the Fermi level are averaged over about 0.1 eV.", "A label such as Nb1 counts that element's sites, in the structure's order.", "The formation energy is relative to bcc Nb, hcp Zn and rhombohedral Sb.", "Our list of phases has no other structure of this formula, so none was compared."], "values": {"formation_energy_eV_per_atom": -0.292, "energy_above_hull_meV_per_atom": 48, "cohesive_energy_eV_per_atom": 5.13, "band_gap_eV": 0.0, "states_at_fermi_level_per_eV_per_atom": 0.62, "unenhanced_sommerfeld_coefficient_mJ_per_K2_per_mol_of_atoms": 1.46, "density_g_per_cm3": 8.83, "volume_Å3_per_atom": 18.19, "magnetic_order": "none", "formation_energy_with_spin_orbit_eV_per_atom": -0.292, "band_gap_with_spin_orbit_eV": 0.0, "states_at_fermi_level_with_spin_orbit_per_eV_per_atom": 0.61, "dimensions_of_bonding": 3, "is_polar": false, "nearest_neighbours_Å": {"Nb–Nb": 2.6, "Zn–Zn": 2.6, "Nb–Zn": 2.76, "Nb–Sb": 2.8}, "neighbours": {"Nb1": "10 Nb (2 at 2.60 and 8 at 3.34 Å) and 4 Sb at 2.83 Å", "Nb2": "2 Zn at 2.76 Å, 4 Sb (1 at 2.80, 1 at 2.81 and 2 at 3.03 Å) and 9 Nb at 3.02 to 3.45 Å", "Zn": "2 Zn at 2.60 Å and 8 Nb at 2.76 Å", "Sb": "10 Nb at 2.80 to 3.03 Å"}, "shortest_distances_of_other_pairs_Å": {"Sb–Sb": 3.58}, "lowest_mixture_of_other_formulas": [{"formula": "Nb3Sb", "space_group": "Pm-3n", "share_of_atoms": 0.571, "formation_energy_eV_per_atom": -0.364, "structure_is_from": "the Materials Project"}, {"formula": "Nb5Sb4", "space_group": "I4/m", "share_of_atoms": 0.241, "formation_energy_eV_per_atom": -0.367, "structure_is_from": "the Materials Project"}, {"formula": "NbZn2", "space_group": "P6_3/mmc", "share_of_atoms": 0.188, "formation_energy_eV_per_atom": -0.232, "structure_is_from": "the Materials Project"}], "energy_above_that_mixture_meV_per_atom": 48}, "structure": {"cell": {"a": 10.584, "c": 5.195}, "sites": [["Nb", "4b", 0, 0.5, 0.25], ["Nb", "16k", 0.0727, 0.2188, 0], ["Zn", "4a", 0, 0, 0.25], ["Sb", "8h", 0.1678, 0.6678, 0]], "relaxed_in": "r²SCAN", "before_relaxation": {"source": "a calculated one, made by putting other elements into a structure from the Materials Project or the Crystallography Open Database and relaxing it with the learned potential PET-OMat", "space_group": "I4/mcm", "cell": {"a": 10.659, "c": 5.219}, "sites": [["Nb", "4b", 0, 0.5, 0.25], ["Nb", "16k", 0.072, 0.2192, 0], ["Zn", "4a", 0, 0, 0.25], ["Sb", "8h", 0.1678, 0.6678, 0]]}}, "notes_on_the_results": {"notes": ["No lower state came from starting with parallel spins."]}, "run_times": {"relaxation_and_ground_state": ["The learned potential PET-MAD, first guess at the structure, which DFT may not use (16 atoms): 9 s on 4 vCPUs (AMD EPYC).", "r²SCAN single point, 5 runs (16 atoms): from 10 s (160 k-points, light settings) to 45 s (320 k-points) on 4 vCPUs (Intel Xeon), summing to 2.0 min.", "r²SCAN relaxation (16 atoms, 160 k-points, 5 steps): 40 s on 4 vCPUs (Intel Xeon 6975P-C).", "r²SCAN single point with band energies (16 atoms, 160 k-points, bands at 129 k-points): 63 s on 4 vCPUs (Intel Xeon 6975P-C).", "r²SCAN single point with density of states (16 atoms, 81 k-points, 648-point k-mesh for the density of states): 55 s on 4 vCPUs (Intel Xeon Platinum 8488C).", "r²SCAN+SOC single point with density of states (16 atoms, 81 k-points, 648-point k-mesh for the density of states): 76 s on 4 vCPUs (AMD EPYC 9R45).", "Together these used 24 vCPU-minutes."]}}